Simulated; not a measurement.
{"formula": "Cu2MgSnTe4", "space_group": "I-4", "property": "surface energy and band edges", "of": {"face": "(1 0 1)", "terminations": ["half a plane of Cu, with Te at 0.51 Å and Mg at 1.38 Å beneath it as cut", "half a plane of Cu, with Te at 0.68 Å, Cu at 1.38 Å, Te at 1.91 Å and Sn at 2.76 Å beneath it as cut"]}, "method": {"name": "r²SCAN+rVV10 on a slab", "program": "dft"}, "notes": ["The cut leaves half of one plane on each side, and a face that ends in a whole plane can have very different values.", "The cut breaks 7.0 Cu–Te (2.56 to 2.58 Å) and 2.3 Mg–Te (2.77 Å) bonds per nm², for the two new faces together.", "The slab's two sides differ, so its energy and stress are their means, and any pair of numbers is in the order of the terminations.", "The slab is bare and stoichiometric. A learned potential (PET-OMat) chose its cut.", "The values leave out spin–orbit coupling.", "The remaining notes are on the crystal's structure and ground state.", "The ground state's two gaps alone don't show whether spin–orbit coupling has inverted the bands.", "r²SCAN+rVV10 puts Cu's and Ag's filled d levels too high, so such a compound's gap is typically 0.6 to 1.1 eV too narrow, and can close.", "With spin–orbit coupling a gap in r²SCAN+rVV10 is usually too narrow, unless the bands are inverted, so it needn't be nearer the real one than the gap without."], "caution": "Some of these results are doubtful; see the notes after them.", "values": {"mean_surface_energy_J_per_m2": null, "ionisation_energy_eV": null, "electron_affinity_eV": null}, "structure": {"cell": {"a": 6.178, "c": 12.358}, "sites": [["Cu", "2a", 0, 0, 0], ["Cu", "2c", 0, 0.5, 0.25], ["Mg", "2b", 0, 0, 0.5], ["Sn", "2d", 0, 0.5, 0.75], ["Te", "8g", 0.2196, 0.2509, 0.1233]], "relaxed_in": "r²SCAN+rVV10", "starting_structure": "a calculated one from the Open Quantum Materials Database", "slab": {"atoms": 64, "thickness_A": 22.1, "surface_cell": {"a": 6.18, "b": 13.82, "gamma": 90.0}}}, "ground_state": {"method": "r²SCAN+rVV10", "program": "dft", "energy_above_hull_meV_per_atom": 30, "magnetic_order": "none"}, "notes_on_the_results": {"notes": ["As cut, the slab seems to have an electric field inside, from a polar cut or from charge that passes between its sides, and it wasn't relaxed. Another termination of this face needn't have one. Such a field tilts a slab's levels, and makes its energy depend on its thickness. So its figures are unreliable, and none is given as a value."], "on_the_method": {"known_error": "None applies, since it gives no value."}}, "run_times": {"this_property": ["The learned potential PET-OMat, first guess at the structure, which DFT may not use (8 atoms): 7 s on 4 vCPUs (AMD EPYC).", "The learned potential PET-OMat, screening and relaxations of candidate slabs, 5 runs (at most 128 atoms): from 56 s (1 face) to 3.6 min (14 faces) on 16 vCPUs, summing to 9.4 min.", "r²SCAN+rVV10 single point, 44 runs: from 15 s (16 atoms, 90 k-points) to 6.3 min (80 atoms, 32 k-points, cell with vacuum) on 16 vCPUs, summing to 67 min.", "r²SCAN+rVV10 single point, 5 runs (8 atoms): from 22 s (140 k-points) to 40 s (150 k-points) on 4 vCPUs, summing to 2.5 min.", "r²SCAN+rVV10 relaxation in a fixed cell, 14 runs (cell with vacuum): from 26 s (24 atoms, 9 k-points, 5 steps) to 7.3 min (80 atoms, 15 k-points, 11 steps) on 16 vCPUs, summing to 29 min.", "r²SCAN+rVV10 single point with band energies, 2 runs (bands at 17 k-points, cell with vacuum): 2.5 min (40 atoms, 45 k-points) and 3.8 min (64 atoms, 15 k-points) on 16 vCPUs (AMD EPYC).", "r²SCAN+rVV10 single point with band energies (8 atoms, 75 k-points, bands at 1 k-point): 11 s on 4 vCPUs (AMD EPYC).", "HSE06 single point with band energies (8 atoms, 75 k-points, bands at 2 k-points): 18 s on 16 vCPUs (AMD EPYC).", "HSE06 single point (8 atoms, 75 k-points): 53 s on 16 vCPUs (AMD EPYC).", "HSE06 single point with band energies (8 atoms, 75 k-points, bands at 3 k-points): 40 s on 16 vCPUs (AMD EPYC).", "HSE06 single point, 5 runs (cell with vacuum): from 1.7 min (24 atoms, 9 k-points) to 7.9 min (48 atoms, 6 k-points) on 16 vCPUs (AMD EPYC), summing to 21 min.", "Together these used 36 vCPU-hours.", "These runs were for 9 cuts of its faces together."]}}